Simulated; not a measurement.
{"formula": "InSiSe3", "space_group": "P-31m", "property": "spin–orbit splittings at the band edges", "method": {"name": "r²SCAN with spin–orbit coupling", "program": "dft", "known_error": "In our tests on 11 semiconductors with no atom heavier than tellurium, r²SCAN's split-off energies were typically 5% under the measured ones (in Carrier and Wei, arXiv:cond-mat/0403409), while its gaps are usually too narrow, and its spin splittings have had only one test against measurement (Sakano et al., arXiv:1205.3005)."}, "notes": ["The bands, and so the gap, were made self-consistent with spin–orbit coupling, with no atom moved.", "The crystal has an inversion, which with time reversal keeps every level twofold, so no band's spins are split.", "Coordinates of k are in the reciprocal axes of the conventional cell.", "The remaining notes are on the crystal's structure and ground state.", "The gap in r²SCAN+rVV10 is typically 20 to 30% too narrow, by our tests."], "values": {"r²SCAN_gap_without_the_coupling_eV": 1.29, "r²SCAN_gap_with_the_coupling_eV": 1.27, "valence_top_at": "near k = (0.39, 0.21, 0.15)", "conduction_bottom_at": "Γ", "valence_spin_splitting_meV": 0, "valence_spin_splitting_coefficient_α_eV_Å": 0, "conduction_spin_splitting_meV": 0, "conduction_spin_splitting_coefficient_α_eV_Å": 0}, "structure": {"cell": {"a": 6.519, "c": 6.788}, "sites": [["In", "2c", "1/3", "2/3", 0], ["Si", "2e", 0, 0, 0.1677], ["Se", "6k", 0.3361, 0, 0.2608]], "relaxed_in": "r²SCAN+rVV10", "starting_structure": "a calculated one, made by putting other elements into a structure from the Materials Project or the Crystallography Open Database and relaxing it with the learned potential PET-OMat"}, "ground_state": {"method": "r²SCAN+rVV10", "program": "dft", "energy_above_hull_meV_per_atom": 0, "magnetic_order": "none"}, "notes_on_the_results": {"notes": ["Without the coupling, neither edge is a threefold level that lies clear of the other bands, so no split-off energy is given."]}, "run_times": {"this_property": ["r²SCAN single point, 2 runs (10 atoms): 5 s (4×4×4 k-mesh) and 10 s (192 k-points) on 4 vCPUs (AMD EPYC).", "r²SCAN single point with band energies, 3 runs (10 atoms, 4×4×4 k-mesh): from 5 s (bands at 15 k-points) to 11 s (bands at 55 k-points) on 4 vCPUs (AMD EPYC), summing to 22 s.", "r²SCAN+SOC single point with band energies (10 atoms, 4×4×4 k-mesh, with a search for the band edges): 93 s on 16 vCPUs (AMD EPYC).", "Together these used 27 vCPU-minutes."]}}